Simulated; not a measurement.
{"formula": "K3Pm2DySe6", "space_group": "C2/m", "property": "band gap", "method": {"name": "HSE06, without phonons or spin–orbit coupling", "program": "our DFT code", "known_error": "In our tests on six semiconductors with 4f electrons in the core, HSE06's gap was narrower than the measured one, mostly an edge of absorption, by 0.35 eV on average and by up to 0.6."}, "notes": ["HSE06's band edges were sought on its k-mesh, at points where the ground state's bands lie at or near their edges, and where its own levels pointed to a narrower gap. So a place that symmetry doesn't fix is usually taken from those bands, and is only rough.", "Real 4f levels can lie within the gap, and absorb light below it.", "Coordinates of k are in the reciprocal axes of the conventional cell.", "The remaining notes are on the crystal's structure and ground state.", "Pm and Dy are calculated as trivalent, with their 4f electrons held in the core, so those moments and levels are left out. Their PAW files are pslibrary's, regenerated with an added f projector that was set by agreement with VASP."], "values": {"band_gap_eV": 2.65, "gap_type": "indirect", "valence_top_at": "Γ", "conduction_bottom_at": "zone-boundary point k = (0, 1, 0)", "least_direct_gap_eV": 3.13, "least_direct_gap_at": "near k = (0, 0.85, 0)"}, "structure": {"cell": {"a": 7.35, "b": 12.731, "c": 7.949, "beta": 107.96}, "sites": [["K", "2a", 0, 0, 0], ["K", "4g", 0, 0.332, 0], ["Pm", "4h", 0, 0.1665, 0.5], ["Dy", "2d", 0, 0.5, 0.5], ["Se", "4i", 0.2438, 0, 0.7114], ["Se", "8j", 0.2337, 0.3366, 0.711]], "relaxed_in": "r²SCAN+rVV10", "starting_structure": "a calculated one from the Alexandria database"}, "ground_state": {"method": "r²SCAN+rVV10", "program": "our DFT code", "energy_above_hull_meV_per_atom": 2, "band_gap_eV": 2.18, "magnetic_order_without_4f_moments": "none"}, "run_times": {"this_property": ["Our DFT code, HSE06 single point with band energies (12 atoms, 3×3×3 k-mesh, bands at 7 k-points): 1.9 min on 16 vCPUs (AMD EPYC)."]}}